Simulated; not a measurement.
{"formula": "Cs4NaMn3Br12", "space_group": "Im-3m", "property": "magnetic ordering temperature, exchange couplings and magnons", "method": {"name": "r²SCAN linear response, with a classical Monte Carlo", "program": "The DFT code and UppASD 6.0.2"}, "notes": ["The spins are turned slightly, with all the electrons free to relax, and the energy is mapped on E = −Σ J e·e over pairs of unit vectors, so a positive J favours parallel spins.", "The response leaves out the U with which the crystal was relaxed.", "The Curie–Weiss temperature is much rougher than an ordering temperature, and can have the wrong sign where couplings compete.", "A coupling's neighbours are the number of such pairs that an atom of its first site has, on average.", "The remaining notes are on the crystal's structure and ground state.", "r²SCAN+U+rVV10 can choose the wrong magnetic order, or give one to a crystal that really has none."], "caution": "Some of these results are doubtful; see the notes after them.", "values": {"curie_temperature_K": 126, "mean_field_temperature_K": 225, "curie_weiss_temperature_K": 225, "model_keeps_the_order": true, "magnon_bandwidth_meV": 54, "mean_spins_with_what_they_induce_μB": {"Mn": 4.67}, "chief_couplings": [{"pair": "Mn–Mn", "distance_Å": 5.39, "neighbours": 4, "J_meV": 15.2}, {"pair": "Mn–Mn", "distance_Å": 7.63, "neighbours": 8, "J_meV": 1.5}, {"pair": "Mn–Mn", "distance_Å": 10.79, "neighbours": 4, "J_meV": -4.0}, {"pair": "Mn–Mn", "distance_Å": 10.79, "neighbours": 2, "J_meV": -0.3}]}, "structure": {"cell": {"a": 10.789}, "sites": [["Cs", "8c", 0.25, 0.25, 0.25], ["Na", "2a", 0, 0, 0], ["Mn", "6b", 0, 0.5, 0.5], ["Br", "12d", 0.25, 0, 0.5], ["Br", "12e", 0.2639, 0, 0]], "relaxed_in": "r²SCAN+U+rVV10 (U = 1.7 eV on Mn)", "starting_structure": "a calculated one from the Alexandria database"}, "ground_state": {"method": "r²SCAN+U+rVV10", "program": "dft", "energy_above_hull_meV_per_atom": 18, "magnetic_order": "ferromagnetic"}, "notes_on_the_results": {"notes": ["An oxide or a halide without a gap is often a false metal, whose couplings can be far from the real crystal's.", "In this calculation it is a metal.", "All of one atom's couplings add up to: Mn +58.1 meV. The model fades them out between 12 and 24 Å, and each sum is of the faded ones, though the chief couplings are given whole.", "In the model this order is stable against every small turn, so no spiral, canting or other order lies lower.", "The magnons are from linear spin-wave theory without anisotropy, and the stiffness D of ħω = Dq² is 67 meV Å². That is an exchange stiffness A of 0.59 pJ/m. But the long waves depend too much on distant couplings for that to be given as a value. The higher magnons would be broadened by the electrons' spin flips.", "The response is on a k-mesh of 216 points, with a smearing of 0.1 eV.", "A metal's distant couplings converge slowly. In our test on 142 metals of up to 16 atoms, by the force theorem, a k-mesh 1.5 times as fine, with the couplings faded out by 36 Å, changed the mean-field temperature by a median 1%. It changed those stiffnesses and magnon speeds that we would give as values by a median 3%, and one in ten by over 14%, and it reversed the order's stability against small turns in 9 of the metals.", "The remaining notes are on the crystal's structure and ground state.", "The ground state's Fermi level lies about 0.2 eV below a gap of about 3.0 eV, with 1 hole between them for every 20 atoms. A functional without exact exchange, or a high symmetry, can spread out a carrier that the real crystal traps.", "The crystal comes out as a metal with its U, which suits insulators: a U favours moments, and an order of charges or orbitals that would open a gap can be missed."]}, "run_times": {"this_property": ["r²SCAN single point (20 atoms, 3×3×3 k-mesh, spin-polarised, light settings): 15 s on 4 vCPUs (AMD EPYC).", "r²SCAN single point with exchange couplings (20 atoms, 6×6×6 k-mesh, spin-polarised): 6.5 min on 8 vCPUs (Intel Xeon).", "UppASD, classical Heisenberg Monte Carlo temperature scan with the model's ground state and spin waves (3 spins and 408 couplings per cell, supercells of some thousands of spins): 95 s on 2 vCPUs (AMD EPYC).", "Together these used 56 vCPU-minutes."]}}